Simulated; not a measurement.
{"formula": "C5H7N3OS2", "space_group": "P-1", "property": "orbital make-up of the electronic states", "method": {"name": "r²SCAN+rVV10, with Löwdin's projections of the states", "program": "our DFT code", "known_error": "In our tests on 61 crystals, our DFT code and VASP agreed within 0.05 eV on a centre and 1 point on a share nine times in ten, but another choice of orbitals often changes a share by 10 to 60% of itself, and typically moves a centre by 0.1 eV, or by 0.3 for an early metal's d and 0.7 for a metal's p."}, "notes": ["Our DFT code projects the states on free atoms' orbitals, made orthogonal by Löwdin's method, and our own script averages over energy, so counts and shares are approximate.", "A shell's centre is the mean energy of the middle 80% of its filled states, over all its element's atoms, and its marks are the means around their 10% and 90% points. Its count includes its share of the bonds, so a formally empty shell has one too.", "Energies are from the valence-band top, and states are counted down to −12 eV. A shell may have gaps between its marks, so its centre is a mean and needn't be a level. Weight in a distant band can pull a mark far out, and the centre too.", "The shares of the highest filled and the lowest empty state are means over any states that are degenerate with them. Those within 0.3 eV can differ, since a flatter band nearby can outweigh that state.", "The rest of the states lies in shells that aren't named, such as most elements' outer s, or in no orbital, as between the atoms.", "The remaining notes are on the crystal's structure and ground state.", "In a crystal of molecules, the gap in r²SCAN+rVV10 was typically 35 to 45% narrower than by G₀W₀ in our tests."], "caution": "Some of these results are doubtful; see the notes after them.", "structure": {"cell": {"a": 4.999, "b": 7.795, "c": 9.741, "alpha": 89.07, "beta": 93.09, "gamma": 104.25}, "sites": [["C", "2i", 0.0688, 0.3295, 0.1286], ["C", "2i", 0.1313, 0.8324, 0.1141], ["C", "2i", 0.1553, 0.6681, 0.663], ["C", "2i", 0.2986, 0.2051, 0.5897], ["C", "2i", 0.4357, 0.1987, 0.4577], ["H", "2i", 0.0809, 0.8586, 0.2176], ["H", "2i", 0.0776, 0.1477, 0.574], ["H", "2i", 0.1982, 0.9591, 0.0612], ["H", "2i", 0.2365, 0.5947, 0.4708], ["H", "2i", 0.2924, 0.7599, 0.1193], ["H", "2i", 0.3408, 0.3389, 0.6311], ["H", "2i", 0.3812, 0.1232, 0.6649], ["O", "2i", 0.3402, 0.0923, 0.3655], ["N", "2i", 0.0882, 0.4438, 0.3364], ["N", "2i", 0.2176, 0.4423, 0.217], ["N", "2i", 0.3155, 0.6812, 0.5523], ["S", "2i", 0.1815, 0.3022, 0.9669], ["S", "2i", 0.2494, 0.7885, 0.8127]], "relaxed_in": "r²SCAN+rVV10", "starting_structure": "a measured one from the Crystallography Open Database"}, "values": {"filled_shells": {"C 2p": {"electrons_per_atom": 2.6, "centre_eV": -5.76, "lower_mark_eV": -8.9, "upper_mark_eV": -2.9}, "H 1s": {"electrons_per_atom": 0.6, "centre_eV": -5.98, "lower_mark_eV": -10.0, "upper_mark_eV": -3.8}, "O 2p": {"electrons_per_atom": 4.6, "centre_eV": -3.91, "lower_mark_eV": -7.4, "upper_mark_eV": -1.4}, "N 2p": {"electrons_per_atom": 3.4, "centre_eV": -5.14, "lower_mark_eV": -10.4, "upper_mark_eV": -1.3}, "S 3p": {"electrons_per_atom": 3.8, "centre_eV": -3.74, "lower_mark_eV": -7.7, "upper_mark_eV": -0.8}}, "shares_within_0.3_eV_of_the_valence_band_top_percent": {"S 3p": 49, "N 2p": 31, "C 2p": 13, "O 2p": 3, "H 1s": 2, "the rest": 1}, "shares_within_0.3_eV_of_the_conduction_band_bottom_percent": {"C 2p": 52, "S 3p": 17, "N 2p": 11, "O 2p": 9, "H 1s": 3, "the rest": 7}, "shares_of_the_highest_filled_state_percent": {"S 3p": 49, "N 2p": 33, "C 2p": 12, "O 2p": 3, "H 1s": 2, "the rest": 1}, "shares_of_the_lowest_empty_state_percent": {"C 2p": 53, "S 3p": 17, "N 2p": 12, "O 2p": 9, "H 1s": 3, "the rest": 6}}, "ground_state": {"method": "r²SCAN+rVV10", "program": "our DFT code", "energy_above_hull_meV_per_atom": 212, "magnetic_order": "none"}, "notes_on_the_results": {"notes": ["What a shell has below the lowest energy that is counted, as in the 2s bands of N, O and F, is left out, so its count can be short. That limit may run through a band here, so the marks and centres of N 2p may depend on it.", "The remaining notes are on the crystal's structure and ground state.", "Its volume ends 7% smaller than in the measured structure from which it began. The calculation leaves out thermal and zero-point expansion."]}, "run_times": {"this_property": ["Our DFT code, r²SCAN+rVV10 single point with density of states (36 atoms, 60 k-points, 576-point k-mesh for the density of states): 74 s on 16 vCPUs (AMD EPYC)."]}}